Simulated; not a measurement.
{"title": "Diffusion of In through ScAl, by Al vacancies", "series": ["Guests in ScAl, on the Al site", "In in intermetallic compounds, on a host atom's site"], "method": "Plane-wave PAW DFT in our DFT code, in a neutral periodic cell of the ideal crystal, of fixed size, at 0 K, with no zero-point energy or spin–orbit coupling. The learned potential PET-OMat-S 1.0 proposed starting structures, and gives none of the values. r²SCAN relaxed them with quicker settings: a 2×2×2 k-mesh, a smearing of 0.2 eV, coarser grids, larger cores for a host's late metals, and plane waves that fade out around 390 eV. r²SCAN's energies are single points at those structures, on a 5×5×5 mesh (interpolated from a coarser one) with that cutoff at 390 eV and a search for lower electronic and magnetic states, and are extrapolated from a smearing of 0.1 eV to none. PBEsol, RPBE and optB86b-vdW gave single points on the coarse mesh, with spin only where r²SCAN has moments and with those structures stretched to each one's own lattice, and take r²SCAN's correction for the mesh.", "search": "The potential found 14 forms and tried 60 paths between them. r²SCAN then made 13 relaxations, screened the saddles that could matter by single points, and made 2 climbing-image elastic bands, from bent starts. No saddle's vibrations were calculated. The search allows one vacancy, within 6.1 Å of the guest, and at most one host atom on a wrong site, so it leaves out clusters of vacancies. This is diffusion through the perfect lattice, while in a real film grain boundaries are often much faster.", "definitions": "The migration barrier is the highest saddle of the lowest path found on which the guest can travel without end, over the defect's lowest form. The pair has to travel as a whole, so the vacancy must also get round the guest, or leave it and come back. A binding energy is positive where the two attract. The activation energies are the highest saddle over the lone guest on its site, with and without the cost of making the vacancy, and hold at low temperature while few guests are paired. But where a vacancy costs less than the binding energy, most guests on these sites are paired in equilibrium, so the one with equilibrium vacancies counts from the pair, and equals the migration barrier. Clusters aren't allowed for. A guest that prefers another sort of site has to pay that difference too. A removed host atom goes to a reservoir at either of two limits. Each is where the host meets that pure element (hexagonal close-packed Sc; face-centred cubic Al) or, if that comes first, where the other element's vacancies cost nothing. Each method has its own limits, which are named as in r²SCAN. These are outer bounds, which ignore antisites, the host's other compounds and any that the guest would form. A relaxation volume is by how much the defect would swell a free crystal, and directions are on the conventional cell's three axes.", "known_errors": "Against measurements, the main method's activation energies with equilibrium vacancies, taken at a pure element's chemical potential or midway between the two and not at these records' narrower limits, were 51% off on average (2.25 eV, and at worst 101% too high, for Mo in MoSi₂) for 10 cases in TiC, ZrC, NbC, NiAl, MoSi₂, TiSi₂, CoSi₂ and TiN, and 9 were too high. That misses our mark for the values. The other functionals erred alike. The cell's size and the search's limits explain a part. The rest, which wasn't tested, is probably that real samples are off stoichiometry, and diffuse by clusters of defects or along boundaries. So diffusion in a real film may be many decades faster. The barrier wasn't checked apart from the other terms. In tests, a final mesh 1.6 times as dense moved 9 barriers by 0.01 eV on average (0.4% of their size, and 0.03 eV at most), and 21 vacancies' formation energies by 0.03 eV on average (1.4% of their size, and 0.13 eV at most). Cells of twice the size moved 14 barriers by 0.09 eV on average (3.0% of their size, and 0.39 eV at most), and 12 vacancies' formation energies by 0.07 eV on average (2.3% of their size, and 0.29 eV at most). VASP in our DFT code's place moved 7 barriers by 0.01 eV on average (0.3% of their size, and 0.02 eV at most), and 4 vacancies' formation energies by 0.01 eV on average (0.3% of their size, and 0.02 eV at most). The search can miss a lower path or form. Of 53 routes that a test searched again, twice as hard and with other potentials, 4 ended with a saddle or a resting form over 0.1 eV lower, and 2 with one that much higher, by up to 23% of the barrier. Binding energies are less sure in proportion. The denser mesh moved 7 of them by 0.03 eV on average (9% of their size, and 0.06 eV at most), and the larger cells moved 10 by 0.04 eV (10%, and 0.14 eV at most).", "doubts": ["Some of these results are doubtful; see the notes after them."], "host": {"name": "ScAl", "structure": "CsCl type", "space_group": "Pm-3m (221)", "r²SCAN lattice constants, Å": [3.371, 3.371, 3.371], "r²SCAN bulk modulus, GPa": 81, "supercell": "108 sites, at least 14.3 Å from their images", "formation energy, eV per atom": {"r²SCAN": -0.49, "PBEsol": -0.47, "RPBE": -0.43, "optB86b-vdW": -0.48}, "r²SCAN mean Bader charges, e": {"Sc": 1.28, "Al": -1.28}, "r²SCAN chemical potentials, in eV from the pure elements'": {"Sc-rich": {"Sc": 0.0, "Al": -0.98}, "Al-rich": {"Sc": -0.98, "Al": 0.0}}}, "values": {"migration barrier, eV": {"r²SCAN": 2.72, "PBEsol": 2.57, "RPBE": 2.38, "optB86b-vdW": 2.46}, "vacancy's formation energy, eV": {"against pure Al": {"r²SCAN": 1.44, "PBEsol": 1.51, "RPBE": 1.24, "optB86b-vdW": 1.44}, "Sc-rich": {"r²SCAN": 0.45, "PBEsol": 0.58, "RPBE": 0.38, "optB86b-vdW": 0.49}, "Al-rich": {"r²SCAN": 1.44, "PBEsol": 1.51, "RPBE": 1.24, "optB86b-vdW": 1.44}}, "activation energy with equilibrium vacancies, eV": {"Sc-rich": {"r²SCAN": 3.12, "PBEsol": 3.1, "RPBE": 2.72, "optB86b-vdW": 2.91}, "Al-rich": {"r²SCAN": 4.11, "PBEsol": 4.04, "RPBE": 3.58, "optB86b-vdW": 3.86}}, "binding energy of the lowest pair, eV": {"r²SCAN": 0.05, "PBEsol": 0.05, "RPBE": 0.04, "optB86b-vdW": 0.05}, "activation energy at a fixed concentration of vacancies, eV": {"r²SCAN": 2.67, "PBEsol": 2.52, "RPBE": 2.34, "optB86b-vdW": 2.42}, "r²SCAN binding energy of a pair 5.84 Å apart, eV": 0.05, "the path's highest hop that moves the guest": {"in which": "the guest moves 3.33 Å", "its top over the lowest pair, eV": {"r²SCAN": 2.57, "PBEsol": 2.48, "RPBE": 2.22, "optB86b-vdW": 2.36}}, "directions": "That barrier is for travel in all three dimensions.", "agreement": "r²SCAN, PBEsol, RPBE and optB86b-vdW put the migration barrier from 2.38 to 2.72 eV, a spread of 13% of r²SCAN's value."}, "rates": {"about": "Each is log₁₀ of a rate in s⁻¹, as ν exp(−E/kT) with that functional's energy. ν is 6.4 THz, the frequency in a sine-shaped well of the limiting hop's r²SCAN height, length and mass. That leaves out the entropy and the number of equivalent hops, which can add two or more decades, and an error of 0.1 eV is 0.75 decades at 400 °C.", "one pair's passages over the highest saddle": {"100 °C": {"r²SCAN": -23.9, "PBEsol": -21.9, "RPBE": -19.4, "optB86b-vdW": -20.4}, "400 °C": {"r²SCAN": -7.6, "PBEsol": -6.4, "RPBE": -5.0, "optB86b-vdW": -5.6}, "800 °C": {"r²SCAN": 0.0, "PBEsol": 0.7, "RPBE": 1.6, "optB86b-vdW": 1.2}}}, "the lowest form, in r²SCAN": {"form": "The guest is on a site of Al, 0.06 Å from its centre. Empty site: Al (5.8 Å from the guest).", "guest's nearest atoms' distances, Å": {"Sc": [2.95, 2.95, 2.95, 2.98, 2.99, 2.99, 3.02, 3.03], "Al": [3.34, 3.34, 3.35, 3.42, 3.42, 3.42]}, "guest's Bader charge, e": -1.36, "guest's Bader volume, Å³": 28.9, "guest's moment, μB": 0.0, "relaxation volume, Å³": 2.9, "atoms around the guest (x y z from it, Å)": "Sc -1.75 -1.68 1.68; Sc 1.68 -1.68 -1.75; Sc 1.68 1.75 1.67; Sc -1.75 1.75 1.68; Sc -1.74 -1.68 -1.75; Sc 1.68 1.75 -1.75; Sc -1.74 1.74 -1.75; Sc 1.76 -1.75 1.75; Al -0.01 0.01 3.34; Al -0.01 -3.34 -0.02; Al 3.35 0.02 -0.02; Al -3.42 0.03 -0.03; Al -0.03 3.42 -0.03; Al -0.03 0.03 -3.42"}, "the highest saddle, in r²SCAN": {"on a hop in which": "an atom of Al moves 3.39 Å", "that atom's nearest atoms' distances, Å": {"Sc": [2.65, 2.65, 2.65, 2.65]}, "guest's nearest atoms' distances, Å": {"Sc": [2.96, 2.96, 2.96, 2.96, 2.96, 2.96, 3.0, 3.01], "Al": [3.21, 3.33, 3.44, 3.45, 3.46, 3.75]}, "guest's Bader charge, e": -1.45, "guest's Bader volume, Å³": 30.0, "guest's moment, μB": 0.0, "relaxation volume, Å³": 15.3, "atoms around the guest (x y z from it, Å)": "Sc -1.62 1.71 1.79; Sc -1.62 1.71 -1.80; Sc 1.67 -1.80 1.65; Sc 1.67 -1.80 -1.66; Sc -1.63 -1.56 -1.92; Sc -1.63 -1.56 1.92; Sc 1.84 1.70 1.66; Sc 1.84 1.70 -1.67; Al -3.21 0.03 0.00; Al 0.05 3.33 0.00; Al 3.44 -0.12 0.00; Al 0.21 0.04 3.44; Al 0.21 0.04 -3.45"}, "path": {"about": "Energies here are r²SCAN's with the quicker settings, over form A, which is the lowest with the final ones. These hops can be repeated without end, and each round advances the guest by 1.95 Å along [1 1 -1] on average.", "forms": {"A": {"energy, eV": 0.0, "form": "The guest is on a site of Al, 0.06 Å from its centre. Empty site: Al (5.8 Å from the guest)."}, "B": {"energy, eV": 0.02, "form": "The guest is on a site of Al, 0.03 Å from its centre. Empty site: Al (4.7 Å from the guest)."}, "C": {"energy, eV": 0.04, "form": "The guest is on a site of Al, 0.02 Å from its centre. Empty site: Al (3.3 Å from the guest)."}}, "hops": [{"from": "B", "to": "C", "in which": "an atom of Al moves 3.39 Å", "top, eV": 2.69}, {"from": "C", "to": "C", "in which": "the guest moves 3.33 Å", "top, eV": 2.54}, {"from": "C", "to": "B", "in which": "an atom of Al moves 3.39 Å", "top, eV": 2.69}]}, "notes_on_the_results": {"doubts": ["A host atom's hop limits the path, and atoms can take wrong sites well under its top. Cycles with two host atoms on wrong sites weren't tried, so the barrier is an upper bound."]}, "run_times": ["r²SCAN relaxation of the perfect supercell, in our DFT code (108 atoms): 83 s on 16 vCPUs (AMD EPYC).", "r²SCAN single points at the full cutoff, on the fine mesh with a search for lower electronic states, and on the coarse mesh, in our DFT code, 7 runs (107 to 108 atoms): 26 to 43 s each on one H100.", "single points in PBEsol, RPBE, optB86b-vdW, in our DFT code, 4 runs (107 to 108 atoms): 12 to 21 s each on one H100.", "relaxations of a reference crystal or molecule in each functional, in our DFT code, 8 runs (1 to 2 atoms): 5 to 25 s each on 8 vCPUs (AMD EPYC, Intel Xeon).", "a search for forms and paths with the learned potential PET-OMat-S 1.0, which only proposes structures (107 atoms): 362 s on 8 vCPUs (Intel Xeon).", "a stretch of the search for the lowest path, which is many r²SCAN relaxations and elastic bands, in our DFT code (107 atoms): 90 s on one H100.", "a search for single sites' forms with the learned potential PET-OMat-S 1.0, which only proposes structures, 2 runs (107 to 108 atoms): 48 to 127 s each on 4 vCPUs (AMD EPYC, Intel Xeon).", "r²SCAN relaxations of one site, in our DFT code, 2 runs (107 to 108 atoms): 61 to 117 s each on 8 vCPUs (AMD EPYC, AMD EPYC 9755)."]}